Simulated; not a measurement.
{"formula": "CdIn2S4", "space_group": "Fd-3m", "property": "relaxed structure and formation energy", "method": {"name": "r²SCAN", "program": "dft", "known_error": "On compounds other than oxides and halides in our tests, it missed measured formation enthalpies by 0.06 eV per atom and volumes by 1.6% on average. Its competing phases and elements may have used any of our builds. Put on one zero, their energies agreed within 0.13 meV per atom in nine of ten, but about one magnetic run in fifty ended in another state."}, "notes": ["A learned potential took the relaxation's first steps, and DFT finished it. No distortion of lower symmetry was looked for, except any that an order of spins or orbitals brings, so the crystal may be unstable against one.", "The hull is built from a list of measured and predicted phases of these elements, in the same method. Most of those were relaxed by a learned potential and then loosely by DFT, which in a few left the potential's cell as it was.", "The formation energy is relative to hcp Cd, tetragonal In and orthorhombic S₈.", "The gap in r²SCAN is typically 20 to 30% too narrow, by our tests."], "caution": "Some of these results are doubtful; see the notes after them.", "values": {"formation_energy_eV_per_atom": -0.814, "energy_above_hull_meV_per_atom": 0, "cohesive_energy_eV_per_atom": 3.34, "band_gap_eV": 1.76, "gap_is_direct": false, "least_direct_gap_eV": 1.88, "density_g_per_cm3": 4.8, "volume_Å3_per_atom": 23.25, "magnetic_order": "none", "dimensions_of_bonding": 3, "is_polar": false, "nearest_neighbours_Å": {"Cd–S": 2.54, "In–S": 2.63}, "neighbours": {"Cd": "4 S at 2.54 Å [CdS₄ tetrahedron]", "In": "6 S at 2.63 Å [InS₆ octahedron, angles 85 to 95°]", "S": "1 Cd at 2.54 Å and 3 In at 2.63 Å"}, "shortest_distances_of_other_pairs_Å": {"In–In": 3.86}, "lowest_mixture_of_other_formulas": [{"formula": "In2S3", "space_group": "I4_1/amd", "share_of_atoms": 0.714, "formation_energy_eV_per_atom": -0.767, "structure_is_from": "the Materials Project"}, {"formula": "CdS", "space_group": "P6_3mc", "share_of_atoms": 0.286, "formation_energy_eV_per_atom": -0.81, "structure_is_from": "the Materials Project"}], "energy_above_that_mixture_meV_per_atom": -35}, "measured": ["Measured at an unlisted temperature: a = 10.797 Å (Hahn and Klingler, Zeitschrift für anorganische und allgemeine Chemie, 1950; COD 9012323). The relaxed volume is 3.4% larger. In the measured cell, the relaxed fractional coordinates put every atom within 0.03 Å of its measured place.", "The measured band gap is 2.35 eV, assuming a direct gap, at room temperature, by optical absorption, on a single crystal, taken here to be of the form with space group Fd-3m (Ruiz-Fuertes et al., arXiv:0711.3702, 2007).", "The measured slope of the gap with pressure is about 70 meV/GPa, at room temperature, by optical absorption, on a single crystal (Ruiz-Fuertes et al., arXiv:0711.3702, 2007).", "The measured electron mass is 0.19 mₑ, a density-of-states mass, from the Seebeck and Hall effects, on a single crystal (Endo and Irie, Le Journal de Physique Colloques, 1975).", "The measured bulk modulus is 78 GPa (quoted by Krasnenko and Brik, arXiv:1310.3228, 2013).", "The measured melting point is 1398 K (quoted by Kozer et al., Naukovyi visnyk Volynskoho natsionalnoho universytetu imeni Lesi Ukrainky, 2008).", "A measured gap includes the effects of vibrations and of spin–orbit coupling, which usually narrow it, and an optical one is lower again by the exciton's binding. Where the gap is indirect, a value that isn't said to be direct or indirect may be the lowest direct gap.", "Measured: band gap 2.3 eV (spinel).", "Measured: band gap 2.28 eV (spinel, 300 K, indirect, allowed, optical).", "Measured: density 4.85 g/cm³ (cadmoindite, given as specific gravity).", "Measured: density 4.93 g/cm³ (spinel).", "Measured: density 5 g/cm³.", "Measured: smallest direct gap 2.62 eV (spinel, 300 K, allowed transition, optical).", "Measured: smallest direct gap 2.47 eV (300 K, photovoltaic effect).", "Measured: volume 22.48 Å³/atom (diffraction)."], "structure": {"origin_choice": 2, "cell": {"a": 10.919}, "sites": [["Cd", "8a", 0.125, 0.125, 0.125], ["In", "16d", 0.5, 0.5, 0.5], ["S", "32e", 0.2595, 0.2595, 0.2595]], "relaxed_in": "r²SCAN", "before_relaxation": {"source": "a measured one from the Crystallography Open Database", "space_group": "Fd-3m", "origin_choice": 2, "cell": {"a": 10.797}, "sites": [["Cd", "8a", 0.125, 0.125, 0.125], ["In", "16d", 0.5, 0.5, 0.5], ["S", "32e", 0.261, 0.261, 0.261]]}}, "notes_on_the_results": {"notes": ["Through its 4 S, Cd shares corners with 12 In. Through its 6 S, In shares edges with 6 In, and corners with 6 Cd.", "Learned potentials relaxed some other structures of this formula and put them higher, and DFT didn't calculate them, so one may still be lower. The nearest are in space groups I-4 and I-42m, and are estimated to lie about 35 and 40 meV per atom higher.", "The relaxed crystal is itself among the listed phases, one from the Materials Project, and the Materials Project or the COD lists a sample in its space group.", "No moments survive from a start with parallel spins.", "The band gap is indirect, from a point near k = (0.6, 0.6, 0) to Γ. The least direct gap lies at Γ. Here k is in the reciprocal axes of the conventional cell."]}, "run_times": {"relaxation_and_ground_state": ["r²SCAN single point, 2 runs (14 atoms): 8 s (3×3×3 k-mesh, spin-polarised) and 8 s (5×5×5 k-mesh) on 4 vCPUs (AMD EPYC).", "r²SCAN relaxation (14 atoms, 3×3×3 k-mesh, 4 steps): 8 s on 4 vCPUs (AMD EPYC).", "r²SCAN single point with band energies, 2 runs (14 atoms, 3×3×3 k-mesh): 8 s (bands at 9 k-points) and 10 s (bands at 21 k-points) on 4 vCPUs (AMD EPYC).", "Together these used 2.8 vCPU-minutes."]}}